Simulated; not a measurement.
{"formula": "TaFeCoSn", "space_group": "F-43m", "property": "plasma frequency and Fermi velocity", "method": {"name": "r²SCAN", "program": "The DFT code and BoltzTraP2 26.3.1", "known_error": "In our tests on 28 metals, its plasma frequencies missed the measured ones by 13% in the median and were mostly too high, most of all in the magnets Fe and FeSn, at 1.7 and 2.6 times the measured."}, "notes": ["BoltzTraP2 interpolated the bands from 120 irreducible k-points. The sums over the Fermi surface are at 300 K, without spin–orbit coupling. The plasma frequency is Drude's, unscreened. All electrons are taken to have one mean free path λ, which isn't calculated. Correlations that make electrons heavier are left out.", "These are the figures of the magnetic order that is given, and can change much with that order.", "The remaining notes are on the crystal's structure and ground state.", "r²SCAN puts the magnetic metals Cr, Fe and Co too low in energy beside many of their compounds, so one that has been made can seem unstable, most of all where that element is among its competing phases. r²SCAN puts grey tin, the reference for Sn, about 0.1 eV per atom too far below white tin, the metal (against the real difference in Mehl et al., arXiv:2010.07168). So a metal's formation energy can be about 0.1 eV too high for each Sn atom, as our fit to measured intermetallics also finds, with a wide scatter. That changes its energy above the hull only where elemental Sn is a competing phase.", "r²SCAN can give a metal moments that are too large, or that the real one lacks, and can choose the wrong order."], "structure": {"cell": {"a": 6.125}, "sites": [["Ta", "4a", 0, 0, 0], ["Fe", "4c", 0.25, 0.25, 0.25], ["Co", "4d", 0.75, 0.75, 0.75], ["Sn", "4b", 0.5, 0.5, 0.5]], "relaxed_in": "r²SCAN", "starting_structure": "a calculated one from the Open Quantum Materials Database"}, "values": {"plasma_frequency_eV": 2.53, "rms_fermi_velocity_1e5_m_per_s": 3.93, "resistivity_times_mean_free_path_1e-16_ohm_m2": 31.1, "spin_polarisation_of_current_percent": 99}, "ground_state": {"method": "r²SCAN", "program": "dft", "energy_above_hull_meV_per_atom": 114, "magnetic_order": "ferromagnetic"}, "notes_on_the_results": {"notes": ["The mean plasma frequency is 2.52 eV for the majority spin and 0.20 eV for the minority spin, which add in squares. In these sums the two spins have 0.21 and 0.02 states per eV and atom, with root-mean-square velocities of 4.07 and 1.15 × 10⁵ m/s. With one relaxation time, the current's spin polarisation is 99%, in favour of the majority spin."]}, "run_times": {"this_property": ["r²SCAN single point with band energies, 2 runs (4 atoms, 16×16×16 k-mesh, spin-polarised): 40 s (bands at 56 k-points) and 46 s (bands at 120 k-points) on 4 vCPUs (Intel Xeon).", "r²SCAN single point with band energies (4 atoms, 16×16×16 k-mesh, bands at 320 k-points, spin-polarised): 15 s on 16 vCPUs (Intel Xeon).", "BoltzTraP2, band interpolation and Boltzmann transport, 2 runs (4 atoms, 6 bands): 9 s (56 irreducible k-points) and 9 s (120 irreducible k-points) on 4 vCPUs (AMD EPYC).", "Together these used 11 vCPU-minutes."]}}